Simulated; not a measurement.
{"formula": "Gd4Si3S12", "space_group": "P2_1/c", "property": "Bader charges", "method": {"name": "r²SCAN, with Bader's analysis of the density", "program": "our DFT code", "known_error": "In our tests on over 100 crystals, our DFT code's and VASP's mean charges of an element differed by 0.01 e in the median, and by about 0.3 e at most, in perchlorates, where our DFT code's match a calculation with all the electrons."}, "notes": ["Sites are numbered by element in the order of the structure's list, and are given only where an element's atoms differ by 0.05 e or more.", "A Bader charge is not an oxidation state: in a salt it's usually smaller, and in an alloy it also counts how the atoms share the space.", "Our own script averages the atoms' charges, and gives any maximum of the density on a bond between two like atoms of a non-metal or metalloid to those atoms.", "The remaining notes are on the crystal's structure and ground state.", "The gap in r²SCAN is typically 20 to 30% too narrow, by our tests.", "r²SCAN can choose the wrong magnetic order, or give one to a crystal that really has none."], "caution": "The crystal's structure or ground state is in some doubt; see the notes after the results.", "values": {"mean_charges_e": {"Gd": 1.98, "Si": 2.72, "S": -1.34}, "charges_of_unlike_sites_e": {"S1": -1.36, "S2": -1.35, "S3": -1.32, "S4": -1.34, "S5": -1.34, "S6": -1.3, "S7": -1.35, "S8": -1.37, "S9": -1.35, "S10": -1.35, "S11": -1.32, "S12": -1.32}, "mean_basin_volumes_Å3": {"Gd": 17.1, "Si": 5.3, "S": 30.0}}, "structure": {"cell": {"a": 9.966, "b": 11.102, "c": 17.31, "beta": 111.05}, "sites": [["Gd", "4e", 0.0151, 0.0181, 0.1254], ["Gd", "4e", 0.1019, 0.6246, 0.132], ["Gd", "4e", 0.3162, 0.6509, 0.9405], ["Gd", "4e", 0.4675, 0.24, 0.2894], ["Si", "4e", 0.024, 0.2149, 0.7337], ["Si", "4e", 0.2578, 0.6184, 0.5601], ["Si", "4e", 0.3976, 0.0507, 0.618], ["S", "4e", 0.0666, 0.5436, 0.8125], ["S", "4e", 0.0983, 0.7398, 0.4865], ["S", "4e", 0.1079, 0.2117, 0.8637], ["S", "4e", 0.1573, 0.6658, 0.3117], ["S", "4e", 0.1846, 0.2229, 0.191], ["S", "4e", 0.1843, 0.0558, 0.0275], ["S", "4e", 0.1927, 0.0243, 0.5247], ["S", "4e", 0.2642, 0.653, 0.6828], ["S", "4e", 0.381, 0.523, 0.2283], ["S", "4e", 0.4486, 0.064, 0.4061], ["S", "4e", 0.4577, 0.6551, 0.5526], ["S", "4e", 0.476, 0.2268, 0.6276]], "relaxed_in": "r²SCAN", "starting_structure": "a measured one from the Crystallography Open Database"}, "ground_state": {"method": "r²SCAN", "program": "our DFT code", "energy_above_hull_meV_per_atom": 0, "magnetic_order": "ferrimagnetic", "kind_of_order_is_decided_in_this_method": false}, "notes_on_the_results": {"notes": ["The remaining notes are on the crystal's structure and ground state.", "The magnetic order is undecided, since the lowest states are too close to rank with confidence."]}, "run_times": {"this_property": ["Our DFT code, r²SCAN single point with Bader charges (76 atoms, 24 k-points, spin-polarised): 10 min on 16 vCPUs (Intel Xeon)."]}}